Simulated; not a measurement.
{"title": "Mg in place of In, by its depth in InN(0001)-2×2 with In adatoms", "sort": "surface segregation", "process": "epitaxy on InN from the vapour, or its doping, pretreatment or contamination", "equation": "Mg (deep) + In (shallow) → Mg (shallow) + In (deep)", "surface": "InN(0001)-2×2 with In adatoms: the face that ends in In, with one adatom over a second-layer atom (the T4 site) and one rest atom in each 2×2 unit. It is clean.", "series": [{"series": "surface segregation, as the crystal changes (dopant: Mg; its sublattice: cation sites; face: (0001)-2×2 with metal adatoms; cover: none)", "what_changes": "the crystal", "here": "InN"}, {"series": "surface segregation, as the dopant changes (its sublattice: cation sites; crystal: InN; face: (0001)-2×2 with metal adatoms; cover: none)", "what_changes": "the dopant", "here": "Mg"}, {"series": "surface segregation, as the face changes (dopant: Mg; its sublattice: cation sites; crystal: InN; cover: none)", "what_changes": "the face", "here": "(0001)-2×2 with metal adatoms"}], "method": {"slab": "The slab has 10 atomic layers, and was built at the bulk's r²SCAN+rVV10 lattice constants. Its lowest two layers are held, as is the underside's ending of H on three dangling bonds in four and BF₃ on the fourth. The top's reconstruction and cover were chosen, and weren't tested against others. The dopant was relaxed from the lattice's sites. No other form, such as an interstitial, was searched for. For this record DFT relaxed all but the 45 held atoms of the slab's 144 (In₆₂MgB₃N₆₀H₉F₉), in a periodic cell of 12.25 by 12.25 Å at 120° (1.30 nm²) that is 30 Å high.", "dft": "Plane-wave PAW DFT in our DFT code, with a cutoff of 570 eV (around which the plane waves fade out), a 2×2 mesh of k-points shifted from Γ by 0.5 and 0.5 of a step, Gaussian smearing of 0.02 eV and a dipole correction. Structures were converged on r²SCAN+rVV10's own forces, to 0.03 eV/Å unless a doubt says otherwise, by our optimiser, in which a learned potential only chooses the next point. Each energy is then a single point with a search for lower electronic states, magnetic ones included. The values in HSE06-D3(BJ), rev-vdW-DF2 and RPBE are such single points on r²SCAN+rVV10's structures, and not those methods' own minima or saddles. RPBE has no dispersion term, so can put a state that dispersion binds, as it does a large adsorbed molecule, far too high.", "search": "Each slab was relaxed by DFT from the built lattice, with no search for rebuilt forms, so a lower form may exist.", "warnings": "The optimiser's points go through the program's interface for dynamics, which can warn of a trajectory's energy whenever the search jumps to an unrelated structure. A real change of electronic state at a given structure shows against its single point, and is then listed as a doubt."}, "known_errors": ["This sort of step missed our check against measurements. Against 6 measured segregation enthalpies on Si(001) and Ge(001), r²SCAN+rVV10 was off by 0.29 eV on average (53% of their mean size), and too low in 4. On the same structures the error was 0.30 eV (53%) in HSE06-D3(BJ), 0.26 eV (47%) in rev-vdW-DF2, 0.28 eV (51%) in RPBE. Of 9 differences over 0.3 eV between those cases, r²SCAN+rVV10 had the right sign in 8, and was off by 0.39 eV (72%) on average. The references are all one laboratory's, from growth that may not have reached equilibrium, and no compound was checked.", "On our structures, mostly of non-metals, VASP's single points repeated 133 of r²SCAN+rVV10's barriers to 0.008 eV on average (1% of their mean size), and 159 reaction energies to 0.012 eV (1%). A finer k-mesh moved such values by under 0.01 eV on average (under 1%), and by 0.17 eV at most.", "Segregation energies can depend more on the k-mesh than that average, where the dopant gives a carrier. A dopant can also give its carrier to the surface's own states, and its energy then needn't have levelled off by the deep reference's layer.", "Energies are electronic ones, extrapolated to no smearing, with no zero-point, thermal or entropy terms and no spin–orbit coupling. They hold for this slab and coverage, and the slab's size wasn't varied for this case."], "doubts": ["This thin slab has an unscreened field from the crystal's polarisation, which a thick film lacks. It shifts a charged dopant's energy with depth, so these values aren't a thick film's.", "Some of these results are doubtful; see the notes after them."], "values": [{"quantity": "segregation energy to an adatom's place", "definition": "The neutral slab's energy with the Mg atom there, less that with it in the fifth atomic layer, so it's negative where the shallower site is favoured. There is one Mg atom to 130 Å² of the face, so neither state is the dilute bulk's. Where a layer has several such sites, the lowest counts.", "eV": {"r²SCAN+rVV10": 1.32, "HSE06-D3(BJ)": 1.36, "rev-vdW-DF2": 1.34, "RPBE": 1.41}, "agreement": "The slab's 3 methods with dispersion agree on the sign, and span 0.04 eV, or 3% of r²SCAN+rVV10's value. RPBE, without dispersion, has the same sign as r²SCAN+rVV10."}, {"quantity": "segregation energy to the top atomic layer (a site that bears an adatom)", "definition": "As for the value before, at this site.", "eV": {"r²SCAN+rVV10": -0.51, "HSE06-D3(BJ)": -0.62, "rev-vdW-DF2": -0.61, "RPBE": -0.57}, "agreement": "The slab's 3 methods with dispersion agree on the sign, and span 0.11 eV, or 22% of r²SCAN+rVV10's value. RPBE, without dispersion, has the same sign as r²SCAN+rVV10."}, {"quantity": "segregation energy to the top atomic layer (a threefold site)", "definition": "As for the value before, at this site.", "eV": {"r²SCAN+rVV10": -0.49, "HSE06-D3(BJ)": -0.46, "rev-vdW-DF2": -0.48, "RPBE": -0.48}, "agreement": "The slab's 3 methods with dispersion agree on the sign, and span 0.03 eV, or 6% of r²SCAN+rVV10's value. RPBE, without dispersion, has the same sign as r²SCAN+rVV10."}, {"quantity": "segregation energy to the third atomic layer", "definition": "As for the value before, at this site.", "eV": {"r²SCAN+rVV10": -0.21, "HSE06-D3(BJ)": -0.2, "rev-vdW-DF2": -0.21, "RPBE": -0.23}, "agreement": "The slab's 3 methods with dispersion agree on the sign, and span 0.01 eV, or 5% of r²SCAN+rVV10's value. RPBE, without dispersion, has the same sign as r²SCAN+rVV10."}], "notes": ["In HSE06-D3(BJ) the total moment of 5 of the states doesn't fit the number of electrons, since levels are partly filled over the k-points. A state with a gap may lie lower in that method.", "rev-vdW-DF2's values are less sure, since the program warned of the state “Mg in the top atomic layer (a threefold site)”, the state “Mg in the third atomic layer” and the state “Mg in the fifth atomic layer” (unconfirmed state).", "RPBE's values are less sure, since the program warned of the state “Mg in the top atomic layer (a threefold site)”, the state “Mg in the third atomic layer” and the state “Mg in the fifth atomic layer” (unconfirmed state)."], "states": {"about": "All of these are r²SCAN+rVV10's, unless a key names another method. An atom's number is its place in the cell, and a bonded neighbour is any atom within about 1.3 times the sum of the covalent radii, which at a saddle can be a mere contact. Atoms' moments are Hirshfeld's. A slab's gap and edges are those of the whole thin slab at its k-points, surface states and underside included, so they aren't the material's own. Those points omit Γ, so they can overstate even the slab's gap, and serve only to compare states. The dipole is the whole cell's, and is positive where its positive end is on top.", "each": [{"state": "Mg in an adatom's place", "formula": "In₆₂MgB₃N₆₀H₉F₉", "forms_relaxed_by_dft": 1, "bonded_neighbours_Å": {"Mg143": "In4 2.92, In6 2.92, In1 2.93"}, "bader_charges_e": {"Mg143": 0.86}, "moments_muB": {"cell": 2.0, "In1": 0.32, "In4": 0.32, "In6": 0.32, "Mg143": 0.26}, "gap_eV": {"r²SCAN+rVV10": 0.0, "HSE06-D3(BJ)": 0.0}, "dipole_e_Å": 1.85, "positions_Å": "In1 4.08 -0.01 20.18; In4 7.16 1.77 20.19; In6 4.08 3.55 20.19; Mg143 5.11 1.77 22.27"}, {"state": "Mg in the top atomic layer (a site that bears an adatom)", "formula": "In₆₂MgB₃N₆₀H₉F₉", "forms_relaxed_by_dft": 1, "bonded_neighbours_Å": {"Mg6": "N17 2.02, N20 2.02, N16 2.04"}, "bader_charges_e": {"Mg6": 1.68}, "gap_eV": {"r²SCAN+rVV10": 0.0, "HSE06-D3(BJ)": 0.0}, "dipole_e_Å": 1.82, "positions_Å": "Mg6 4.09 3.53 19.71; N16 5.10 1.77 19.47; N17 2.08 3.55 19.45; N20 5.08 5.28 19.45"}, {"state": "Mg in the top atomic layer (a threefold site)", "formula": "In₆₂MgB₃N₆₀H₉F₉", "forms_relaxed_by_dft": 1, "bonded_neighbours_Å": {"Mg3": "N15 2.03, N17 2.03, N13 2.04"}, "bader_charges_e": {"Mg3": 1.68}, "moments_muB": {"cell": 2.0, "In142": 0.33, "In143": 0.32, "In6": 0.23, "In11": 0.23}, "gap_eV": {"r²SCAN+rVV10": 0.0, "HSE06-D3(BJ)": 0.0}, "dipole_e_Å": 1.77, "positions_Å": "Mg3 1.01 1.79 19.80; N13 2.00 0.05 19.44; N15 -0.99 1.80 19.44; N17 2.02 3.52 19.45"}, {"state": "Mg in the third atomic layer", "formula": "In₆₂MgB₃N₆₀H₉F₉", "forms_relaxed_by_dft": 2, "bonded_neighbours_Å": {"Mg29": "N42 2.07, N43 2.07, N39 2.09, N17 2.19"}, "bader_charges_e": {"Mg29": 1.7}, "moments_muB": {"cell": 2.0, "In143": 0.33, "In144": 0.33, "In7": 0.22, "In6": 0.22}, "gap_eV": {"r²SCAN+rVV10": 0.0, "HSE06-D3(BJ)": 0.0}, "dipole_e_Å": 1.84, "positions_Å": "N17 2.05 3.56 19.39; Mg29 2.05 3.56 17.21; N39 1.04 1.80 16.67; N42 4.03 3.53 16.60; N43 1.04 5.26 16.59"}, {"state": "Mg in the fifth atomic layer", "formula": "In₆₂MgB₃N₆₀H₉F₉", "forms_relaxed_by_dft": 2, "bonded_neighbours_Å": {"Mg54": "N64 2.09, N65 2.09, N68 2.09, N42 2.12"}, "bader_charges_e": {"Mg54": 1.7}, "moments_muB": {"cell": 2.0, "In143": 0.32, "In142": 0.31, "In11": 0.24, "In6": 0.23}, "gap_eV": {"r²SCAN+rVV10": 0.0, "HSE06-D3(BJ)": 0.0}, "dipole_e_Å": 1.98, "positions_Å": "N42 4.09 3.53 16.49; Mg54 4.09 3.53 14.38; N64 5.08 1.82 13.72; N65 2.10 3.53 13.73; N68 5.08 5.26 13.74"}]}, "notes_on_the_results": {"doubts": ["As DFT relaxed the state “Mg in the top atomic layer (a site that bears an adatom)”, Mg6–In143 parted.", "The slab is bonded otherwise in the state “Mg in the top atomic layer (a site that bears an adatom)” than in “Mg in the fifth atomic layer” (Mg6–In143 parted), so the energy between them includes that rebuilding.", "In the deep reference the dopant's carrier lies mostly on atoms of the surface. So that is no neutral dopant in the bulk, and each value depends on the reference's depth, through the two charges' attraction."]}, "run_times": ["r²SCAN+rVV10 relaxation in our DFT code, with the learned potential PET-MAD choosing the steps, 7 runs (144 atoms): 2,594 to 5,814 s each on 32 vCPUs (AMD EPYC, Intel Xeon).", "r²SCAN+rVV10 single point in our DFT code, with a search for lower electronic states, 7 runs (144 atoms): 379 to 1,349 s each on 32 vCPUs (AMD EPYC, Intel Xeon).", "rev-vdW-DF2 single point in our DFT code, with a search for lower electronic states, 5 runs (144 atoms): 149 to 2,202 s each on 32 vCPUs (AMD EPYC, Intel Xeon).", "RPBE single point in our DFT code, with a search for lower electronic states, 5 runs (144 atoms): 181 to 1,215 s each on 32 vCPUs (AMD EPYC, Intel Xeon).", "HSE06-D3(BJ) single point in our DFT code, with a search for lower electronic states, 5 runs (144 atoms): 39 to 42 s each on one H100."]}